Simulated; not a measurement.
{"formula": "CaO2", "space_group": "Pna2_1", "property": "surface energy and band edges", "of": {"face": "(1 0 0)", "termination": "O, with Ca at 0.32 Å beneath it as cut"}, "method": {"name": "r²SCAN on a slab, with HSE06 for the band edges that are marked so", "program": "dft", "known_error": "In our tests on ten faces, ionisation energies were on average 0.4 eV off in HSE06 and 0.8 in r²SCAN, and up to 1.1 and 1.7 too low (MgO), and seven faces' affinities 0.3 and 0.4 eV off on average, and up to 0.9 and 1.2; the surface energy is untested."}, "notes": ["The band edges are the crystal's own, and leave out the face's states in the gap.", "The cut breaks 28.4 Ca–O (2.39 to 2.40 Å) bonds per nm², for the two new faces together.", "The slab is bare and stoichiometric. A learned potential (PET-OMat) chose its cut and starting positions, from which r²SCAN relaxed it, with its middle held. A reconstruction may have been missed.", "The remaining notes are on the crystal's structure and ground state.", "The gap in r²SCAN is typically 20 to 30% too narrow, by our tests."], "caution": "Some of these results are doubtful; see the notes after them.", "structure": {"cell": {"a": 7.035, "b": 3.581, "c": 5.908}, "sites": [["Ca", "4a", 0.1264, 0.1534, 0], ["O", "4a", 0.081, 0.3492, 0.3933], ["O", "4a", 0.1653, 0.1592, 0.5946]], "relaxed_in": "r²SCAN", "starting_structure": "a calculated one from the Open Quantum Materials Database", "slab": {"atoms": 36, "thickness_A": 21.1, "surface_cell": {"a": 3.58, "b": 5.91, "gamma": 90.0}}}, "values": {"surface_energy_J_per_m2": 1.32, "ionisation_energy_eV": 4.5, "electron_affinity_eV": 0.29, "ionisation_energy_hse06_eV": 5.35, "electron_affinity_hse06_eV": -0.47, "gap_at_face_eV": 3.05, "filled_surface_states_above_valence_top_eV": 0.3, "empty_surface_states_below_conduction_bottom_eV": 0.85, "tensile_surface_stress_averaged_over_directions_N_per_m": 0.5, "outer_atoms_move_out_from_slab_middle_A": {"O": -0.38}}, "ground_state": {"method": "r²SCAN", "program": "dft", "energy_above_hull_meV_per_atom": 0, "magnetic_order": "none"}, "notes_on_the_results": {"notes": ["The lowest of the face's empty states lies only 1.14 eV under the vacuum level, and so may reach well outside the face.", "Another cut of this face gives 1.3 J/m²."]}, "run_times": {"this_property": ["The learned potential PET-OMat, first guess at the structure, which DFT may not use (12 atoms): 7 s on 4 vCPUs (AMD EPYC).", "The learned potential PET-OMat, screening and relaxations of candidate slabs, 4 runs (at most 128 atoms): from 88 s (1 face) to 9.9 min (13 faces) on 16 vCPUs (AMD EPYC), summing to 16 min.", "r²SCAN single point, 8 runs (cell with vacuum): from 15 s (36 atoms, 18 k-points) to 35 s (84 atoms, 8 k-points) on 16 vCPUs (AMD EPYC), summing to 2.9 min.", "r²SCAN single point, 9 runs: from 8 s (12 atoms, 90 k-points) to 44 s (48 atoms, 6 k-points, cell with vacuum) on 4 vCPUs (AMD EPYC), summing to 3.1 min.", "r²SCAN relaxation in a fixed cell, 8 runs (cell with vacuum): from 10 s (24 atoms, 15 k-points, 4 steps) to 37 s (84 atoms, 6 k-points, 4 steps) on 16 vCPUs (AMD EPYC), summing to 3.1 min.", "r²SCAN single point with band energies, 4 runs (cell with vacuum): from 40 s (36 atoms, 24 k-points, bands at 37 k-points) to 90 s (84 atoms, 8 k-points, bands at 18 k-points) on 16 vCPUs (AMD EPYC), summing to 4.5 min.", "r²SCAN single point with band energies, 2 runs (12 atoms, bands at 1 k-point): 7 s (32 k-points) and 7 s (54 k-points) on 4 vCPUs (AMD EPYC).", "HSE06 single point with band energies (12 atoms, 32 k-points, bands at 7 k-points): 22 s on 16 vCPUs (AMD EPYC).", "HSE06 single point, 4 runs (cell with vacuum): from 29 s (24 atoms, 12 k-points) to 2.0 min (60 atoms, 6 k-points) on 16 vCPUs (AMD EPYC), summing to 4.2 min.", "Together these used 8.5 vCPU-hours.", "These runs were for 5 cuts of its faces together."]}}